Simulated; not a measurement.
{"film": "amorphous InGaZnO₄ (cooled at 270 K/ps)", "defect": "an oxygen vacancy", "method": "Plane-wave PAW DFT in VASP 6.6.1, with the potentials In_d, Ga_d_GW, Zn, O and H, at 450 eV, in a periodic amorphous cell of about 72 metal atoms, made self-consistent at the one k-point (¼, ¼, ¼). Each run begins with a rough one in PBEsol, which in a charged cell gives a BRMIX warning, as it starts from neutral atoms. Every run is a single point at a structure that r²SCAN relaxed in our DFT code, in a cell that a learned potential had quenched. A defect's structure is a minimum from a search about one site. It needn't be the lowest there, nor its charge the stable one. The cell has one defect for about 100 O, and a uniform background cancels any charge. Its O are matched to the perfect film's by the least movement, which also names any vacant site, and a distance from the defect is from the nearest of that site and its H. r²SCAN and LAK are meta-GGAs, and HSE06 is a screened hybrid. A shift is a core electron's binding energy, as XPS sees it, less its element's mean in the perfect cell. An initial-state shift has no hole, and is that of the depth of r²SCAN's 1s level, for the metals too. A shift with the hole comes from the cost in total energy of taking an electron from one atom's O 1s, In 3d, Ga 2p or Zn 2p shell and out of the cell, while the valence electrons relax, without spin, and the atoms and the other core electrons are held. That cost less the 1s level's depth is set against its mean over eight O, or two atoms of that metal, drawn at random from the perfect cell, and the difference is added to the initial-state shift. A defect's cell is aligned with the perfect one on the levels of the half of the atoms that lie furthest from the defect. The atoms described are any hydroxyl's O, the nearest metal to any H on metal and, where electrons are trapped, the nearby metal or pair of metals whose spheres gain most s electrons in r²SCAN. Beside an H, those must also match the metals that hold the electrons in our DFT code. If that leaves no O or no metal, the most changed one is added, which is that within 4 Å whose 1s level the defect moves most, up or down. In, Ga and Zn count as bonded to O within 2.65, 2.35 and 2.5 Å, and to H within 2.45, 2.2 and 2.25, and H to O within 1.3.", "film's_making": "The film is modelled by 8 cubic, periodic and stoichiometric cells of 168 atoms, with no surface and no hydrogen of their own. A learned potential cooled each from a melt, at 270 K/ps from 1,900 to 700 K, at no pressure. r²SCAN relaxed the cells to zero pressure, though a cube keeps a shear stress of about 1 GPa, and aged them: it put a vacancy (neutral, and +2) or a proton at each O, or a hydride beside each metal atom, relaxed, undid that and relaxed again, and kept any form that was over 0.04 eV lower with no O–O or metal–metal bond. A wider search can still find lower ones. A sputtered or ALD film isn't made so, and its structure may differ.", "known_errors": "An initial-state shift can have the wrong sign beside a defect: in our first 450 or so defects, r²SCAN's hole added 0.4 to 1.0 eV at a hydroxyl, and took 0.3 to 1.0 eV from a metal with trapped electrons, 0.2 ± 0.1 from a hydride's metal and 0.1 ± 0.2 from an O beside a vacancy. Beside a charged defect that was alone, with no free carriers, the shifts would be roughly 0.2 eV higher for each positive charge and lower for each negative one, which can be 100% of them, and that isn't added. The few drawn atoms leave the zero of the shifts with a hole unsure by about 0.04 eV, or 8% of a shift of 0.5 eV. In five defects' cells, a cutoff of 600 eV or four k-points moved r²SCAN's shifts by at most 0.01 eV, or 2% of their mean size. Between gases, such shifts were within about 5% of those of PySCF with all electrons, though each metal had only two or three gases. No larger cell was tried, and no second code has repeated a film.", "lab_check": "Against hydroxyls' measured O 1s shifts in eight crystalline hydroxides and oxyhydroxides, r²SCAN's were 14% (0.16 eV) off on average, mostly too small, which passes our bar of 25%. LAK's and HSE06's were 12% off. In amorphous InGaZnO₄, ZnGa₂O₄ and ZnAl₂O₄, seven separations of O 1s from a metal's line, less the same in that metal's own oxide, were 92% (0.23 eV) off in r²SCAN, which misses that bar, though the sources themselves scatter by 0.1 to 0.3 eV. The shifts of metal–metal bonds in GaSe and InSe had the right sign and were 33% too small, but are too few for a test. No shift at a vacancy or a hydride was checked.", "series": "XPS shifts: oxygen vacancies in amorphous InGaZnO₄ (cooled at 270 K/ps)", "cell": {"name": "cell 5, site 122", "atoms_with_no_defect": "In24 Ga24 Zn24 O96", "side_Å": 12.91, "film's_density_g/cm³": 5.75}, "charge": "0", "metals_about_the_vacant_site_in_the_perfect_film": "InGa2Zn", "atoms_within_4_Å_of_the_defect_or_described_below,_by_their_numbers_in_this_cell,_xyz_in_Å": "the vacant site: 0.00 0.00 0.00; In 0: -0.83 -0.68 -0.62; Ga 31: 1.49 -0.33 0.80; O 88: -0.36 0.98 -1.99; Ga 27: -0.21 2.23 -0.69; O 133: -0.62 2.24 1.13; Zn 61: -1.19 0.59 2.22; O 148: 0.47 -0.40 2.53; O 106: -2.77 0.12 -0.82; O 130: -0.30 -2.58 -1.29; O 150: 2.37 1.18 1.39; O 107: 2.87 -0.07 -0.90; O 131: -2.28 -1.07 1.69; O 153: 2.15 -2.17 1.11; O 138: 1.26 3.26 -0.61; In 20: 1.42 -3.32 -0.53; O 72: 1.50 -0.60 -3.43; In 18: 1.53 3.16 1.47; Ga 30: 0.54 1.31 -3.55; Zn 53: 0.96 -2.55 2.75; O 82: -1.68 3.34 -1.18; Zn 50: -3.82 -0.89 0.40; Ga 37: 2.95 -1.06 -2.42", "about_this_form": ["The perfect film here is a lower form of the cell, to which the search for this defect led, though the drawn atoms are the first form's."], "atoms": [{"line": "O 1s of atom 133", "is": "the most changed O within 4 Å", "neighbours_(and_how_many_O_each_metal_has)": "Ga at 1.86 Å (4 O), Zn at 2.05 Å (4 O), In at 2.18 Å (6 O), In at 2.36 Å (6 O)", "from_the_defect_Å": 2.58, "in_the_perfect_film": "Ga at 1.93 Å (5 O), Zn at 2.03 Å (5 O), In at 2.12 Å (6 O), In at 2.28 Å (6 O)", "moved_from_there_Å": 0.12, "initial-state_shift_in_r²SCAN_eV": 0.64, "of_which_the_change_from_the_perfect_film_eV": 0.61, "shift_with_the_hole_eV": {"r²SCAN": 0.48, "LAK": 0.48, "HSE06": 0.48}}, {"line": "In 3d of atom 0", "is": "a metal with a share of the trapped electrons", "neighbours": "O at 2.08, 2.11 and 2.21 Å; nearest metal Ga at 2.74 Å", "from_the_defect_Å": 1.24, "in_the_perfect_film": "O at 2.07, 2.10, 2.13, 2.14 and 2.16 Å; nearest metal Zn at 2.95 Å", "moved_from_there_Å": 1.01, "s_electrons_gained_in_r²SCAN": 0.14, "initial-state_shift_in_r²SCAN_eV": 0.34, "of_which_the_change_from_the_perfect_film_eV": 0.53, "shift_with_the_hole_eV": {"r²SCAN": -0.18, "LAK": -0.2, "HSE06": -0.23}}, {"line": "Ga 2p of atom 31", "is": "a metal with a share of the trapped electrons", "neighbours": "O at 1.85, 1.98, 2.02 and 2.20 Å; nearest metal In at 2.74 Å", "from_the_defect_Å": 1.72, "in_the_perfect_film": "O at 1.83, 1.85, 1.92, 2.02 and 2.13 Å; nearest metal Zn at 2.99 Å", "moved_from_there_Å": 0.13, "s_electrons_gained_in_r²SCAN": 0.08, "initial-state_shift_in_r²SCAN_eV": 0.21, "of_which_the_change_from_the_perfect_film_eV": 0.3, "shift_with_the_hole_eV": {"r²SCAN": -0.34, "LAK": -0.4, "HSE06": -0.37}}], "other_atoms_within_4_Å": {"columns": "the atom (and its neighbours), its distance from the defect in Å, its initial-state shift in r²SCAN, and the change in that from the perfect film, in eV", "rows": ["O 88 (InGa2) 2.24 0.33 0.43", "Ga 27 (4 O, was 5 O) 2.34 0.41 0.51", "Zn 61 (4 O, was 5 O) 2.59 0.21 0.43", "O 148 (Ga2Zn2) 2.61 -0.20 0.14", "O 106 (In2Zn) 2.90 -0.33 0.14", "O 130 (In2Zn) 2.90 -0.02 0.15", "O 150 (InGa2) 2.99 -0.36 0.09", "O 107 (Ga3) 3.01 0.13 -0.07", "O 131 (InZn3) 3.04 -0.16 0.19", "O 153 (In2GaZn) 3.25 0.70 -0.02", "O 138 (InGaZn) 3.55 0.14 0.34", "In 20 (4 O) 3.65 0.57 0.06", "O 72 (Ga3Zn, was Ga3) 3.79 0.02 -0.10", "In 18 (6 O) 3.80 0.12 0.11", "Ga 30 (5 O) 3.83 0.19 0.10", "Zn 53 (4 O) 3.87 -0.03 0.11", "O 82 (In2Ga2) 3.92 1.00 0.41", "Zn 50 (4 O) 3.94 -0.15 0.20", "Ga 37 (4 O) 3.96 0.26 -0.09"]}, "initial-state_shifts_in_r²SCAN_of_the_cell's_95_O": {"mean_change_from_the_perfect_film_of_the_12_within_4_Å_eV": 0.19, "greatest_eV": {"here": 1.01, "at_the_same_sites_in_the_perfect_film": 1.05}, "number_over_+0.8_eV": {"here": 3, "at_the_same_sites_in_the_perfect_film": 2}}, "mean_seconds_for_one_hole_on_16_vCPUs,_with_the_last_two_starting_from_r²SCAN's_orbitals": {"the start in PBEsol": 302, "r²SCAN": 507, "LAK": 633, "HSE06": 2958}, "run_times": ["r²SCAN ground state, with core levels and field gradients, in VASP, 2 runs (167 to 168 atoms): 845 to 920 s each on 16 vCPUs (AMD EPYC).", "single points with a core hole in r²SCAN, then LAK, then HSE06, in VASP, 3 runs (167 atoms): 3,662 to 5,262 s each on 16 vCPUs (AMD EPYC, Intel Xeon).", "LAK ground state, with core levels and field gradients, in VASP (167 atoms): 903 s on 16 vCPUs (AMD EPYC).", "HSE06 ground state, with core levels and field gradients, in VASP (167 atoms): 3,270 s on 16 vCPUs (AMD EPYC)."]}